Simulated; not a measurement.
{"formula": "SrAlCr2O8", "space_group": "Cm", "property": "magnetic ground state among collinear orders", "method": {"name": "r²SCAN+U (U = 1 eV on Cr)", "program": "dft", "known_error": "On oxides and halides with a U in our tests, it told rightly whether a magnet has a net moment or is an antiferromagnet in 158 of 184, missed measured ordered moments by 0.3 μB on average, and gave an order to 10 of 11 that really have none. Its competing phases and elements may have used any of our builds. Put on one zero, their energies agreed within 0.13 meV per atom in nine of ten, but about one magnetic run in fifty ended in another state."}, "notes": ["The moments are spins alone, and a site's is that within a sphere whose radius is about 0.4 of its atom's shortest bond.", "A label such as Cr2 counts that element's sites, in the structure's order.", "The polarisation is averaged over about 0.1 eV."], "caution": "Some of these results are doubtful; see the notes after them.", "structure": {"cell": {"a": 9.202, "b": 5.311, "c": 6.693, "beta": 90.02}, "sites": [["Sr", "2a", 0, 0, 0], ["Al", "2a", 0.0142, 0, 0.5014], ["Cr", "2a", 0.3467, 0, 0.2511], ["Cr", "2a", 0.6795, 0, 0.7507], ["O", "2a", 0.1725, 0, 0.3227], ["O", "2a", 0.3566, 0, 0.0085], ["O", "2a", 0.691, 0, 0.9936], ["O", "2a", 0.8511, 0, 0.6684], ["O", "4b", 0.0909, 0.2403, 0.6772], ["O", "4b", 0.4316, 0.2599, 0.3296]], "relaxed_in": "r²SCAN+U (U = 1 eV on Cr)", "starting_structure": "a calculated one from the Alexandria database"}, "values": {"magnetic_order": "ferromagnetic", "kind_of_order_is_decided_in_this_method": true, "net_moment_μB_per_formula_unit": 1.0, "magnetisation_T": 0.071, "site_moments_μB": {"Cr2": 0.47, "Cr1": 0.42}, "spin_polarisation_at_fermi_level_percent": 100, "whole_band_gap_of_the_insulating_spin_eV": 2.99, "list_of_orders": [{"order": "parallel spins", "energy_meV_per_magnetic_atom": 0}, {"order": "spins opposed in half of the Cr1–Cr2 pairs at 4.54 Å and none of the Cr2–Cr2 pairs at 5.31 Å", "energy_meV_per_magnetic_atom": 4.4}, {"order": "spins opposed in all of the Cr1–Cr2 pairs at 4.54 Å and none of the Cr2–Cr2 pairs at 5.31 Å", "energy_meV_per_magnetic_atom": 14.6}]}, "ground_state": {"method": "r²SCAN+U", "program": "dft", "energy_above_hull_meV_per_atom": 98}, "notes_on_the_results": {"notes": ["By their coarse meshes of k-points, the list's energies can be several meV off.", "The crystal's relaxation began in space group P-3m1 with 12 atoms in the primitive cell, and didn't keep that symmetry.", "This is the lowest state found from 18 collinear starts. The list's distances and energies, per Cr, are from rougher runs with fewer k-points, on the structure relaxed from parallel spins. With the full k-points, and relaxed only where that promised a gain, the best other state lies 4.5 meV per Cr higher. The list leaves out further states, from +9.9 up.", "The electrons with a U may settle in several states, and this is the lowest that a search found in this cell.", "The ground state's Fermi level lies about 0.2 eV above a gap of about 1.9 eV, with 1 electron between them for every 12 atoms. It is a half-metal, with its gap in the minority spin.", "The crystal comes out as a metal with its U, which suits insulators: a U favours moments, and an order of charges or orbitals that would open a gap can be missed."]}}